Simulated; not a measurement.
{"formula": "Sc5CuIn3", "space_group": "P6_3/mcm", "property": "Bader charges", "method": {"name": "r²SCAN, with Bader's analysis of the density", "program": "our DFT code", "known_error": "In our tests on over 100 crystals, our DFT code's and VASP's mean charges of an element differed by 0.01 e in the median, and by about 0.3 e at most, in perchlorates, where our DFT code's match a calculation with all the electrons."}, "notes": ["Sites are numbered by element in the order of the structure's list, and are given only where an element's atoms differ by 0.05 e or more.", "A Bader charge is not an oxidation state: in a salt it's usually smaller, and in an alloy it also counts how the atoms share the space.", "Our own script averages the atoms' charges, and gives any maximum of the density on a bond between two like atoms of a non-metal or metalloid to those atoms.", "Electrons between the atoms, as in an electride, count as an atom's unless the density has a maximum there."], "structure": {"cell": {"a": 8.633, "c": 6.167}, "sites": [["Sc", "4d", "1/3", "2/3", 0], ["Sc", "6g", 0.2566, 0, 0.25], ["Cu", "2b", 0, 0, 0], ["In", "6g", 0.6079, 0, 0.25]], "relaxed_in": "r²SCAN", "starting_structure": "a calculated one from the Open Quantum Materials Database"}, "values": {"mean_charges_e": {"Sc": 1.44, "Cu": -1.38, "In": -1.95}, "charges_of_unlike_sites_e": {"Sc1": 1.37, "Sc2": 1.49}, "mean_basin_volumes_Å3": {"Sc": 13.1, "Cu": 23.4, "In": 36.6}}, "ground_state": {"method": "r²SCAN", "program": "our DFT code", "energy_above_hull_meV_per_atom": 37, "magnetic_order": "none"}, "run_times": {"this_property": ["Our DFT code, r²SCAN single point with Bader charges (18 atoms, 288 k-points): 19 s on 16 vCPUs (AMD EPYC)."]}}